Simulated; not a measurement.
{"formula": "NiPt9In2", "space_group": "P4/mmm", "property": "altermagnetism and spin splitting", "method": {"name": "r²SCAN", "program": "dft", "known_error": "Its classing of a given order agreed with a second analysis for all 137 antiferromagnets in our tests, so it is as sure as the calculated order and structure."}, "notes": ["In the calculated order, spins are opposed in half of the Ni–Ni pairs at 3.98 Å and in all at 5.62 Å. The real crystal's pattern can be another.", "The values leave out spin–orbit coupling.", "The remaining notes are on the crystal's structure and ground state.", "r²SCAN can give a metal moments that are too large, or that the real one lacks, and can choose the wrong order."], "caution": "The crystal's structure or ground state is in some doubt; see the notes after the results.", "structure": {"cell": {"a": 3.975, "c": 11.845}, "sites": [["Ni", "1a", 0, 0, 0], ["Pt", "1c", 0.5, 0.5, 0], ["Pt", "2e", 0, 0.5, 0.5], ["Pt", "2h", 0.5, 0.5, 0.3283], ["Pt", "4i", 0, 0.5, 0.156], ["In", "2g", 0, 0, 0.3285]], "relaxed_in": "r²SCAN", "starting_structure": "a calculated one from the Alexandria database"}, "values": {"is_altermagnet": false, "largest_spin_moment_within_a_sphere_μB": 1.21}, "ground_state": {"method": "r²SCAN", "program": "dft", "energy_above_hull_meV_per_atom": 22, "magnetic_order": "antiferromagnetic"}, "notes_on_the_results": {"notes": ["It isn't an altermagnet, since a translation takes one spin's atoms to the other's, which makes the two spins' bands the same at every k-point. None of the orders that were searched is one.", "The remaining notes are on the crystal's structure and ground state.", "In its magnetic order, a distortion strains the crystal by up to 0.7% and shifts atoms by up to 0.02 Å, which is averaged out in the structure that is given."]}}